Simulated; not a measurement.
{"formula": "NaGdTe2", "space_group": "R-3m", "property": "effective masses", "method": {"name": "r²SCAN+rVV10 without spin–orbit coupling or phonons, as the bare bands' conductivity masses, averaged over each edge's carriers at 300 K", "program": "The DFT code and BoltzTraP2 26.3.1", "known_error": "We have no test on magnets, whose masses depend strongly on the functional."}, "notes": ["A carrier's mass is the harmonic mean over directions.", "The distance to the next band is the least at one k-point, among the states within 0.1 eV of the edge.", "The masses are averaged over magnetic domains.", "Spin–orbit coupling on its heavy atoms can change the masses markedly.", "The moments are held in their order, which a real crystal may have lost at 300 K. Another order, even of nearly the same energy, can halve or double a heavy mass.", "The remaining notes are on the crystal's structure and ground state.", "The gap in r²SCAN+rVV10 is typically 20 to 30% too narrow, by our tests.", "With spin–orbit coupling a gap in r²SCAN+rVV10 is usually too narrow, so it needn't be nearer the real one than the gap without.", "r²SCAN+rVV10 can choose the wrong magnetic order, or give one to a crystal that really has none."], "values": {"electron_mass_mₑ": 0.55, "electron_masses_by_direction_mₑ": {"in the ab plane": 0.49, "along c": 0.71}, "electron_density_of_states_mass_mₑ": 0.93, "effective_density_of_conduction_states_at_300_K_per_cm3": 2.3e+19, "distance_to_the_next_conduction_band_of_its_spin_eV": 0.3, "hole_mass_mₑ": 0.65, "hole_masses_by_direction_mₑ": {"in the ab plane": 0.48, "along c": 2.2}, "hole_density_of_states_mass_mₑ": 1.2, "effective_density_of_valence_states_at_300_K_per_cm3": 3.1e+19, "distance_to_the_next_valence_band_of_its_spin_eV": 0.0}, "structure": {"cell": {"a": 4.438, "c": 22.241}, "sites": [["Na", "3a", 0, 0, 0], ["Gd", "3b", 0, 0, 0.5], ["Te", "6c", 0, 0, 0.2459]], "relaxed_in": "r²SCAN+rVV10", "starting_structure": "a calculated one from the Alexandria database"}, "ground_state": {"method": "r²SCAN+rVV10", "program": "dft", "energy_above_hull_meV_per_atom": 0, "magnetic_order": "antiferromagnetic"}, "notes_on_the_results": {"notes": ["The magnetic cell is twice as large as the crystal's primitive cell. That folds the bands, so the next band can be the same one, brought from another wavevector."]}, "run_times": {"this_property": ["r²SCAN+rVV10 single point with band energies, 5 runs (8 atoms, 196 k-points, spin-polarised): from 12 s (bands at 64 k-points) to 30 s (bands at 320 k-points) on 16 vCPUs, summing to 1.9 min.", "BoltzTraP2, band interpolation and Boltzmann transport (8 atoms, 18 bands, 557 irreducible k-points): 11 s on 4 vCPUs (AMD EPYC).", "Together these used 32 vCPU-minutes."]}}